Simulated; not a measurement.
{"formula": "V", "space_group": "Im-3m", "property": "relaxed structure and ground state", "method": {"name": "BEEF-vdW", "program": "VASP 6.6.1", "in_general": "The crystal is relaxed with density functional theory in VASP, a plane-wave PAW code, using BEEF-vdW, a nonlocal van der Waals functional that was trained on molecules, solids and surfaces, with spin. DFT starts from a learned potential's guess (PET-MAD or PET-OMat) where that lies near the starting structure, and from the starting structure too where the guess goes far. A few collinear magnetic orders are tried wherever a moment survives, and the relaxation keeps the starting symmetry unless such an order lowers it. All this is at 0 K, for perfectly ordered crystals, without zero-point energy, spin–orbit coupling or a Hubbard U. VASP gives the energies, forces and stresses, and our own optimiser moves the atoms and the cell, with the stress corrected for the finite cutoff."}, "structure": {"cell": {"a": 3}, "sites": [["V", "2a", 0, 0, 0]], "relaxed_in": "BEEF-vdW", "starting_structure": "a measured one from the Crystallography Open Database", "before_relaxation": {"space_group": "Im-3m", "cell": {"a": 3.026}, "sites": [["V", "2a", 0, 0, 0]]}}, "values": {"volume_Å3_per_atom": 13.5, "density_g_per_cm3": 6.26, "formation_energy_eV_per_atom": 0.0, "band_gap_eV": 0.0, "magnetic_order": "none"}, "measured": ["Measured at 300 K: a = 3.026 Å (Evans et al., Inorganic Chemistry, 2009; COD 4302557). The relaxed volume is 2.6% smaller."], "notes_on_the_results": {"notes": ["Relaxed V: space group Im-3m, 1 atom in the primitive cell, 13.50 Å³ per atom, 6.26 g/cm³", "Neighbours: V has 14 V (8 at 2.60 and 6 at 3.00 Å).", "Formation energy: 0.000 eV per atom, from bcc V (space group Im-3m).", "Magnetism: no moments. No lower state came from starting with parallel or opposed spins.", "Band gap (BEEF-vdW): none, so it is a metal. The density of states at the Fermi level, averaged over about 0.1 eV, is 1.85 per eV per atom."]}, "run_times": {"this_calculation": ["VASP, BEEF-vdW single point, 7 runs (light settings): from 8 s (1 atom, 15×15×15 k-mesh) to 42 s (2 atoms, 2,048 k-points, spin-polarised) on 16 vCPUs, summing to 2.0 min.", "The learned potential PET-OMat, finite-difference Hessian to precondition DFT's relaxation, 2 runs (1 atom): 10 to 11 s each on 4 vCPUs (AMD EPYC).", "VASP, BEEF-vdW relaxation, 2 runs (1 atom, 3 steps): 25 s (15×15×15 k-mesh) and 45 s (20×20×20 k-mesh) on 16 vCPUs (AMD EPYC).", "VASP, BEEF-vdW single point with band energies (1 atom, 15×15×15 k-mesh, bands at 256 k-points): 21 s on 16 vCPUs (Intel Xeon).", "Together these used 58 vCPU-minutes."]}}